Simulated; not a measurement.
{"material": "amorphous Dy₀.₇Al₀.₃O₁.₅ on 4H-SiC", "family": "amorphous insulators on GaN and silicon carbide", "design": {"channel": "4H-SiC", "host": "Dy", "guest": "Al", "share": 0.3, "nitrogen": 0}, "what": "one cell of amorphous Dy₀.₇Al₀.₃O₁.₅", "formula": "Al12Dy28O60", "method": "Quenched from the melt with the learned potential PET-MAD, which also gave the vibrations, and relaxed with its cell in r²SCAN (our DFT code). The gap with vibrations is from one snapshot, so its difference from the gap at rest is noisy. A gap is at Γ. It passes over one filled level for every 20 anions, and up to as many empty ones that are spread over fewer than ten atoms. The optical permittivity is from r²SCAN in VASP.", "check_against_measurements": {"summary": "Barriers for holes were compared with 18 photoemission values from three groups, mostly of simple oxides on GaN. A change of insulator within one group's values was 0.63 eV off, against 1.03 eV for predicting no change, but among the metal oxides alone it was hardly better than predicting no change. Barriers for electrons failed the same check (1.6 eV off, no better than no change), and oxynitrides, the interface's own dipole and the other properties are unchecked.", "properties": {"barrier for holes": {"bar": "missed, with an error in a change of 0.63 eV, where 0.5 was allowed and predicting no change gives 1.03", "least_change_taken_as_resolved": "0.65 eV"}}, "failed": {"barrier for electrons": "an error in a change of 1.63 eV, against a bar of 0.50 and 1.60 for predicting no change"}}, "known_limit": "Against 12 measured cases on GaN and SiC, ten of this method's conduction edges were within about 0.8 eV, as often high as low. MgO's was about 3 eV too low, and that of an oxide of Al and Ti 1.5 eV too high. So a change in the barrier for electrons between insulators was no better than predicting none. Where our DFT code holds a lanthanide's 4f shell in the core, it uses pslibrary's PAW files with an added f projector. That projector was set by agreement with VASP, so a repeat in VASP isn't wholly independent.", "caveats": ["The learned potential treated Dy as Y. DFT has Dy with its 4f shell in the core, so the edges leave out any 4f levels.", "By our own rule, a cell is partly crystallised if its cations' strongest Bragg peak is over half a perfect crystal's. Glassy ones have 0.15 to 0.4 of it, and some lie between.", "The hybrid's gaps of these glasses can miss those of real films by about 2 eV either way. Silica's is 9.9 eV against a measured 8.9 (Afanas'ev and Stesmans, 2000), and MgO's barriers on GaN are 2.3 eV for holes and 0.1 for electrons, against a measured 1.2 and 2.8 (Supardan and colleagues, 2019)."], "quench_ps": 14.1, "partly_crystallised": false, "density_g_cm3": 6.746, "optical_permittivity_zz": 3.438, "gap_ev": {"r2scan": 4.268, "hse06": 5.272, "dielectric_dependent_pbe0": 6.378, "dielectric_dependent_pbe0_with_vibrations": 6.291}, "cations": {"Al": {"anions_around": 4.083, "median_bond_angstrom": 1.769}, "Dy": {"anions_around": 6.393, "median_bond_angstrom": 2.29}}, "largest_force_left_ev_angstrom": 0.025, "structure_from_learned_potential": {"lattice_angstrom": [[11.309, 0.0, 0.0], [0.0, 11.309, 0.0], [0.0, 0.0, 11.309]], "sites_fractional": [["O", 0.6885, 0.9821, 0.6949], ["Al", 0.157, 0.8844, 0.6841], ["Dy", 0.0632, 0.9789, 0.9209], ["O", 0.5466, 0.7808, 0.0503], ["Al", 0.2241, 0.8086, 0.4751], ["O", 0.7737, 0.6865, 0.9047], ["Dy", 0.6106, 0.6034, 0.8383], ["Al", 0.1163, 0.6568, 0.3066], ["O", 0.0901, 0.8087, 0.799], ["Dy", 0.3562, 0.4922, 0.3497], ["Dy", 0.4133, 0.6698, 0.6256], ["O", 0.2098, 0.8817, 0.022], ["O", 0.3954, 0.3213, 0.4633], ["O", 0.0546, 0.1745, 0.9319], ["O", 0.4773, 0.7492, 0.791], ["Dy", 0.9357, 0.7007, 0.7796], ["O", 0.6802, 0.3839, 0.507], ["O", 0.5138, 0.8269, 0.5422], ["Dy", 0.4965, 0.9465, 0.7006], ["O", 0.7412, 0.1281, 0.4792], ["O", 0.0633, 0.2809, 0.2147], ["Dy", 0.0712, 0.1937, 0.721], ["O", 0.2215, 0.6586, 0.4309], ["O", 0.7614, 0.8034, 0.1414], ["O", 0.7021, 0.6105, 0.4031], ["O", 0.4139, 0.992, 0.1377], ["O", 0.8656, 0.8762, 0.4116], ["O", 0.4833, 0.478, 0.9183], ["O", 0.0826, 0.8527, 0.5385], ["Dy", 0.1263, 0.242, 0.3966], ["Dy", 0.1088, 0.7136, 0.0446], ["Dy", 0.862, 0.9998, 0.5809], ["O", 0.4557, 0.0623, 0.5567], ["O", 0.7996, 0.2767, 0.2823], ["O", 0.5158, 0.1767, 0.0297], ["O", 0.9925, 0.6447, 0.4088], ["Dy", 0.4083, 0.202, 0.2163], ["O", 0.1839, 0.5846, 0.1845], ["Dy", 0.9098, 0.8968, 0.2189], ["Dy", 0.0989, 0.5033, 0.5299], ["O", 0.1556, 0.3127, 0.5803], ["O", 0.5023, 0.2755, 0.7076], ["O", 0.9673, 0.5054, 0.1817], ["Dy", 0.1604, 0.5122, 0.8349], ["Al", 0.4006, 0.0768, 0.9995], ["O", 0.9472, 0.8342, 0.9999], ["Dy", 0.331, 0.3448, 0.6515], ["Dy", 0.6881, 0.779, 0.4907], ["Al", 0.1797, 0.2607, 0.9683], ["O", 0.2876, 0.8265, 0.6188], ["Dy", 0.5646, 0.3023, 0.8853], ["Dy", 0.2112, 0.9728, 0.1994], ["O", 0.1748, 0.4035, 0.0358], ["Dy", 0.6088, 0.6777, 0.2103], ["O", 0.7218, 0.5323, 0.1595], ["O", 0.0285, 0.0281, 0.1432], ["Dy", 0.6159, 0.9547, 0.1303], ["Dy", 0.8298, 0.4717, 0.3136], ["O", 0.2159, 0.3138, 0.8202], ["O", 0.286, 0.8857, 0.3617], ["O", 0.6299, 0.6137, 0.6447], ["O", 0.1671, 0.4332, 0.3488], ["Dy", 0.8492, 0.5141, 0.0215], ["Al", 0.7606, 0.0361, 0.8249], ["O", 0.2649, 0.6426, 0.9448], ["O", 0.722, 0.432, 0.8612], ["Al", 0.7925, 0.8145, 0.9906], ["O", 0.2758, 0.1592, 0.0379], ["Dy", 0.5495, 0.2244, 0.5212], ["Al", 0.9561, 0.7725, 0.4876], ["Dy", 0.3857, 0.8068, 0.9547], ["Al", 0.8232, 0.309, 0.854], ["Al", 0.1096, 0.4318, 0.1876], ["Dy", 0.4587, 0.958, 0.3976], ["O", 0.7269, 0.9501, 0.9509], ["O", 0.4759, 0.556, 0.4841], ["O", 0.9866, 0.1413, 0.5365], ["O", 0.4355, 0.607, 0.2113], ["Al", 0.6236, 0.5262, 0.5148], ["O", 0.859, 0.7766, 0.6101], ["O", 0.5639, 0.1315, 0.3195], ["Dy", 0.3583, 0.5124, 0.0648], ["O", 0.2599, 0.1267, 0.3132], ["O", 0.7797, 0.0519, 0.2103], ["O", 0.9103, 0.0232, 0.775], ["O", 0.8793, 0.3274, 0.9964], ["Al", 0.7227, 0.1475, 0.3214], ["O", 0.2795, 0.5277, 0.6693], ["O", 0.0311, 0.565, 0.6943], ["O", 0.0823, 0.7942, 0.2368], ["O", 0.9533, 0.4018, 0.4523], ["Dy", 0.9219, 0.1966, 0.1293], ["O", 0.91, 0.305, 0.7282], ["O", 0.1627, 0.0251, 0.7413], ["Dy", 0.8475, 0.2888, 0.5472], ["O", 0.603, 0.8561, 0.3149], ["O", 0.0081, 0.5915, 0.9318], ["O", 0.4206, 0.9865, 0.8782], ["O", 0.7274, 0.1857, 0.8525], ["O", 0.3743, 0.378, 0.1968]]}, "structure_after_r2scan": {"lattice_angstrom": [[11.541, 0.09, 0.076], [0.09, 11.35, 0.062], [0.076, 0.062, 10.964]], "sites_fractional": [["O", 0.6932, 0.9806, 0.6938], ["Al", 0.1555, 0.88, 0.6863], ["Dy", 0.0609, 0.9823, 0.9236], ["O", 0.554, 0.7852, 0.0507], ["Al", 0.219, 0.8012, 0.4734], ["O", 0.7782, 0.6864, 0.9058], ["Dy", 0.6142, 0.6083, 0.8445], ["Al", 0.1115, 0.6588, 0.3021], ["O", 0.0898, 0.8081, 0.8082], ["Dy", 0.3542, 0.4941, 0.3475], ["Dy", 0.4133, 0.6675, 0.6326], ["O", 0.2125, 0.8864, 0.0206], ["O", 0.4059, 0.3128, 0.4485], ["O", 0.0571, 0.1783, 0.933], ["O", 0.4789, 0.7517, 0.7969], ["Dy", 0.9396, 0.703, 0.7823], ["O", 0.6814, 0.3854, 0.5059], ["O", 0.5109, 0.8252, 0.547], ["Dy", 0.5071, 0.9448, 0.708], ["O", 0.7442, 0.1273, 0.4812], ["O", 0.0634, 0.2807, 0.2061], ["Dy", 0.0711, 0.1957, 0.7195], ["O", 0.2156, 0.6537, 0.4251], ["O", 0.7602, 0.8025, 0.1484], ["O", 0.6994, 0.6129, 0.4035], ["O", 0.4156, 0.993, 0.1497], ["O", 0.866, 0.8767, 0.4113], ["O", 0.4852, 0.4828, 0.9148], ["O", 0.079, 0.8464, 0.5399], ["Dy", 0.1175, 0.2392, 0.3941], ["Dy", 0.1113, 0.7206, 0.0356], ["Dy", 0.8652, 0.9998, 0.5785], ["O", 0.4608, 0.0616, 0.5611], ["O", 0.8034, 0.2762, 0.2861], ["O", 0.5124, 0.1798, 0.0342], ["O", 0.99, 0.6431, 0.4068], ["Dy", 0.4077, 0.2065, 0.2357], ["O", 0.1766, 0.5857, 0.1774], ["Dy", 0.9104, 0.8973, 0.214], ["Dy", 0.0977, 0.4995, 0.5254], ["O", 0.1572, 0.3109, 0.5762], ["O", 0.5008, 0.2772, 0.7088], ["O", 0.9642, 0.5021, 0.1819], ["Dy", 0.1622, 0.5106, 0.8331], ["Al", 0.4023, 0.0793, 0.0082], ["O", 0.943, 0.8365, 0.0017], ["Dy", 0.3309, 0.3398, 0.6451], ["Dy", 0.6873, 0.7798, 0.4955], ["Al", 0.1819, 0.2584, 0.9709], ["O", 0.2815, 0.8157, 0.6197], ["Dy", 0.5646, 0.306, 0.888], ["Dy", 0.2109, 0.9776, 0.2005], ["O", 0.1783, 0.4041, 0.0319], ["Dy", 0.6058, 0.6777, 0.2119], ["O", 0.7201, 0.5337, 0.1567], ["O", 0.0295, 0.0292, 0.1401], ["Dy", 0.6177, 0.9575, 0.1362], ["Dy", 0.8258, 0.4725, 0.3147], ["O", 0.2183, 0.3094, 0.8171], ["O", 0.2851, 0.8831, 0.3629], ["O", 0.6245, 0.6161, 0.6459], ["O", 0.17, 0.4271, 0.3426], ["Dy", 0.8522, 0.5152, 0.0189], ["Al", 0.7612, 0.0387, 0.8258], ["O", 0.265, 0.6459, 0.9354], ["O", 0.7196, 0.4341, 0.859], ["Al", 0.7909, 0.8143, 0.9933], ["O", 0.2743, 0.1558, 0.0449], ["Dy", 0.5563, 0.2207, 0.5234], ["Al", 0.9537, 0.77, 0.4879], ["Dy", 0.3891, 0.8083, 0.9644], ["Al", 0.8182, 0.3111, 0.85], ["Al", 0.1071, 0.4327, 0.184], ["Dy", 0.4537, 0.9544, 0.4002], ["O", 0.7259, 0.9507, 0.9531], ["O", 0.4749, 0.5514, 0.4846], ["O", 0.986, 0.1422, 0.5315], ["O", 0.4302, 0.6131, 0.2032], ["Al", 0.6207, 0.526, 0.5154], ["O", 0.8565, 0.7738, 0.6128], ["O", 0.5706, 0.1286, 0.3192], ["Dy", 0.3557, 0.5137, 0.0583], ["O", 0.2563, 0.1268, 0.3204], ["O", 0.7828, 0.0533, 0.2064], ["O", 0.9089, 0.0267, 0.7781], ["O", 0.8774, 0.3289, 0.9929], ["Al", 0.7254, 0.1474, 0.3196], ["O", 0.279, 0.5214, 0.6618], ["O", 0.0343, 0.5678, 0.6934], ["O", 0.0824, 0.7983, 0.2356], ["O", 0.9556, 0.3996, 0.4491], ["Dy", 0.9239, 0.1976, 0.126], ["O", 0.91, 0.3059, 0.7249], ["O", 0.156, 0.0225, 0.7377], ["Dy", 0.8465, 0.2872, 0.5421], ["O", 0.6011, 0.8555, 0.3191], ["O", 0.0117, 0.5916, 0.9342], ["O", 0.4244, 0.9855, 0.8863], ["O", 0.7251, 0.1887, 0.8489], ["O", 0.3812, 0.3806, 0.193]]}, "run_times": ["r²SCAN and HSE06 on the channel's crystal in our DFT code (8 atoms): 8 s on 16 vCPUs (Intel Xeon).", "melt, quench and vibrations of the glass with PET-MAD, 6 runs (100 atoms): 2,122 to 2,897 s each on 4 vCPUs (AMD EPYC).", "r²SCAN relaxation of the glass in our DFT code, 6 runs (100 atoms): 100 to 454 s each on 16 vCPUs (AMD EPYC, Intel Xeon).", "levels of the glass in our DFT code, once with HSE06 and twice with dielectric-dependent PBE0, 6 runs (100 atoms): 165 to 415 s each on 16 vCPUs (AMD EPYC, Intel Xeon).", "melt and quench of the insulator on the channel with PET-MAD, 10 runs (280 atoms): 1,299 to 1,603 s each on 16 vCPUs (AMD EPYC).", "r²SCAN relaxation of the stack in our DFT code, 10 runs (376 atoms): 201 to 516 s each on 16 vCPUs (AMD EPYC, Intel Xeon)."]}